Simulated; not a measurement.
{"formula": "C12H11N3O4", "space_group": "P2_1", "property": "band gap", "method": {"name": "HSE06, without phonons or spin–orbit coupling, but for the values that name the coupling", "program": "dft", "known_error": ""}, "notes": ["Coordinates of k are in the reciprocal axes of the conventional cell."], "structure": {"cell": {"a": 7.603, "b": 6.789, "c": 11.013, "beta": 99.39}, "sites": [["C", "2a", 0.0579, 0, 0.2546], ["C", "2a", 0.0943, 0.8766, 0.3562], ["C", "2a", 0.0957, 0.9481, 0.1395], ["C", "2a", 0.1724, 0.6958, 0.3419], ["C", "2a", 0.1745, 0.7667, 0.1271], ["C", "2a", 0.2145, 0.6402, 0.2278], ["C", "2a", 0.2876, 0.1626, 0.7007], ["C", "2a", 0.3046, 0.445, 0.2144], ["C", "2a", 0.3311, 0.2647, 0.809], ["C", "2a", 0.3312, 0.2382, 0.5906], ["C", "2a", 0.4215, 0.4466, 0.8098], ["C", "2a", 0.4234, 0.4115, 0.5953], ["H", "2a", 0.0582, 0.92, 0.4433], ["H", "2a", 0.0641, 0.0478, 0.0624], ["H", "2a", 0.1991, 0.5949, 0.4187], ["H", "2a", 0.2059, 0.723, 0.0386], ["H", "2a", 0.2171, 0.024, 0.7005], ["H", "2a", 0.2944, 0.2116, 0.8941], ["H", "2a", 0.2919, 0.166, 0.503], ["H", "2a", 0.4223, 0.5159, 0.9887], ["H", "2a", 0.4642, 0.4775, 0.5149], ["H", "2a", 0.4595, 0.1439, 0.2978], ["H", "2a", 0.4644, 0.1861, 0.0963], ["O", "2a", 0.0646, 0.7296, 0.6292], ["O", "2a", 0.0683, 0.7933, 0.8222], ["O", "2a", 0.3333, 0.3972, 0.1089], ["O", "2a", 0.3454, 0.3427, 0.3103], ["N", "2a", 0.0303, 0.6873, 0.7314], ["N", "2a", 0.4646, 0.5582, 0.9092], ["N", "2a", 0.4676, 0.5105, 0.7022]], "relaxed_in": "r²SCAN+rVV10", "starting_structure": "a measured one from the Crystallography Open Database"}, "values": {"band_gap_eV": 2.74, "gap_type": "direct", "valence_top_at": "zone-boundary point k = (0.5, 0, 0)", "conduction_bottom_at": "zone-boundary point k = (0.5, 0, 0)", "least_direct_gap_eV": 2.74, "band_gap_with_spin_orbit_eV": 2.74}, "ground_state": {"method": "r²SCAN+rVV10", "program": "dft", "energy_above_hull_meV_per_atom": 291, "band_gap_eV": 1.92, "magnetic_order": "none"}, "notes_on_the_results": {"notes": ["The valence bands are as high at the zone-boundary point k = (0.5, 0, −0.5), to within 0.01 eV.", "Spin–orbit coupling doesn't change the gap in r²SCAN on this structure, and so is taken not to change HSE06's."]}, "run_times": {"this_property": ["HSE06 single point with band energies (60 atoms, 18 k-points, bands at 6 k-points): 27 s on 32 vCPUs (AMD EPYC).", "r²SCAN single point, 2 runs (60 atoms): 11 s (18 k-points) and 21 s (72 k-points) on 16 vCPUs.", "r²SCAN single point with band energies, 2 runs (60 atoms, 18 k-points): 21 s (bands at 21 k-points) and 30 s (bands at 56 k-points) on 16 vCPUs.", "r²SCAN+SOC single point with band energies (60 atoms, 18 k-points, with a search for the band edges over many further k-points): 2.2 min on 16 vCPUs (AMD EPYC).", "Together these used 71 vCPU-minutes.", "Of these, the runs added for a study of the band edges with spin–orbit coupling (methods run: r²SCAN, r²SCAN+SOC) used 57 vCPU-minutes.", "A calculation may also rest on runs that weren't added for it."]}}